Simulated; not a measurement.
{"formula": "Ba4ZrN4", "space_group": "P-1", "property": "effective masses", "method": {"name": "r²SCAN without spin–orbit coupling or phonons, as the bare bands' conductivity masses, averaged over each edge's carriers at 300 K", "program": "The DFT code and BoltzTraP2 26.3.1", "known_error": "In our tests against HSE06 with spin–orbit coupling, r²SCAN's mean masses were 8% off for the electrons of 12 semiconductors and 13% off for the holes of nine, which were mostly too light."}, "notes": ["A carrier's mass is the harmonic mean over directions.", "The distance to the next band is the least at one k-point, among the states within 0.1 eV of the edge.", "Coordinates of k are in the reciprocal axes of the conventional cell.", "The remaining notes are on the crystal's structure and ground state.", "The gap in r²SCAN is typically 20 to 30% too narrow, by our tests."], "values": {"electron_mass_mₑ": 0.8, "electron_masses_by_direction_mₑ": {"at 27° from [10−1]": 0.5, "at 18° from b": 0.69, "at 11° from [1−11]": 3.7}, "electron_density_of_states_mass_mₑ": 1.3, "effective_density_of_conduction_states_at_300_K_per_cm3": 3.5e+19, "conduction_bottom_at": "zone-boundary point k = (0.5, 0.5, 0)", "distance_to_the_next_conduction_band_eV": 0.3, "hole_mass_mₑ": 1.4, "hole_masses_by_direction_mₑ": {"at 31° from [11−1]": 0.99, "at 12° from [101]": 1.0, "at 21° from [1−1−1]": 4.2}, "hole_density_of_states_mass_mₑ": 1.5, "effective_density_of_valence_states_at_300_K_per_cm3": 4.5e+19, "valence_top_at": "zone-boundary point k = (0.5, 0.5, 0)", "distance_to_the_next_valence_band_eV": 0.17}, "structure": {"cell": {"a": 6.857, "b": 6.87, "c": 9.99, "alpha": 71.71, "beta": 78.7, "gamma": 65.79}, "sites": [["Ba", "2i", 0.2152, 0.4766, 0.118], ["Ba", "2i", 0.2367, 0.9204, 0.3378], ["Ba", "2i", 0.2453, 0.2618, 0.5351], ["Ba", "2i", 0.2824, 0.008, 0.9368], ["Zr", "2i", 0.2801, 0.6578, 0.7419], ["N", "2i", 0.0366, 0.8265, 0.8725], ["N", "2i", 0.1114, 0.6786, 0.5785], ["N", "2i", 0.4486, 0.3462, 0.8746], ["N", "2i", 0.487, 0.832, 0.6858]], "relaxed_in": "r²SCAN", "starting_structure": "a calculated one from the Materials Project"}, "ground_state": {"method": "r²SCAN", "program": "dft", "energy_above_hull_meV_per_atom": 20, "magnetic_order": "none"}, "run_times": {"this_property": ["r²SCAN single point with band energies, 5 runs (18 atoms, 24 k-points): from 15 s (bands at 71 k-points) to 25 s (bands at 320 k-points) on 16 vCPUs (AMD EPYC), summing to 1.8 min.", "BoltzTraP2, band interpolation and Boltzmann transport (18 atoms, 6 bands, 578 irreducible k-points): 11 s on 4 vCPUs (Intel Xeon).", "Together these used 30 vCPU-minutes."]}}